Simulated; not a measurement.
{"formula": "C20H12Cl4N2", "space_group": "P2_1/c", "property": "relaxed structure and formation energy", "method": {"name": "r²SCAN+rVV10", "program": "dft", "known_error": "On molecular and organic crystals with hydrogen in our tests, none with a Hubbard U, it put 14 formation energies 0.1 eV per atom below their measured enthalpies, and made volumes 5% too small, on average. Its competing phases and elements may have used any of our builds. Put on one zero, their energies agreed within 0.13 meV per atom in nine of ten, but about one magnetic run in fifty ended in another state."}, "notes": ["The hull is built from a list of measured and predicted phases of these elements, in the same method. Most of those were relaxed by a learned potential and then loosely by DFT, which in a few left the potential's cell as it was.", "The formation energy leaves out zero-point energy, which matters with so much hydrogen.", "The cohesive energy is relative to free atoms, and not to free molecules.", "An organic compound can lie far above the hull and still keep, since its bonds change only over high barriers.", "The groups are judged by their atoms' distances, and leave out bonds to metals.", "A label such as C1 counts that element's sites, in the structure's order.", "The formation energy is relative to graphite, H₂ molecules, N₂ molecules and Cl₂ molecules.", "Our list of phases has no other structure of this formula, so none was compared.", "In a crystal of molecules, the gap in r²SCAN+rVV10 was typically 35 to 45% narrower than by G₀W₀ in our tests."], "caution": "Some of these results are doubtful; see the notes after them.", "structure": {"cell": {"a": 3.829, "b": 14.596, "c": 16.278, "beta": 101.8}, "sites": [["C", "4e", 0.0046, 0.1866, 0.4619], ["C", "4e", 0.0662, 0.7045, 0.1875], ["C", "4e", 0.0507, 0.2381, 0.3933], ["C", "4e", 0.1636, 0.602, 0.0498], ["C", "4e", 0.2373, 0.619, 0.2025], ["C", "4e", 0.2809, 0.5701, 0.1308], ["C", "4e", 0.3373, 0.9151, 0.9979], ["C", "4e", 0.3775, 0.5439, 0.4227], ["C", "4e", 0.3809, 0.5796, 0.285], ["C", "4e", 0.4603, 0.5425, 0.5743], ["H", "4e", 0.1018, 0.2123, 0.525], ["H", "4e", 0.2105, 0.6514, 0.4947], ["H", "4e", 0.204, 0.5614, -0.0031], ["H", "4e", 0.1788, 0.1955, 0.9019], ["H", "4e", 0.3777, 0.0387, 0.2114], ["H", "4e", 0.4353, 0.5767, 0.6321], ["N", "4e", 0.2368, 0.5906, 0.3484], ["Cl", "4e", -0.0018, 0.7252, 0.7685], ["Cl", "4e", 0.4733, 0.0384, 0.6432]], "relaxed_in": "r²SCAN+rVV10", "before_relaxation": {"source": "a measured one from the Crystallography Open Database", "space_group": "P2_1/c", "cell": {"a": 4.187, "b": 14.709, "c": 16.103, "beta": 102.98}, "sites": [["C", "4e", 0.0281, 0.1904, 0.4645], ["C", "4e", 0.0644, 0.7117, 0.1859], ["C", "4e", 0.0686, 0.2414, 0.3962], ["C", "4e", 0.1466, 0.6113, 0.0474], ["C", "4e", 0.2409, 0.6303, 0.2016], ["C", "4e", 0.2782, 0.5822, 0.1297], ["C", "4e", 0.3072, 0.9235, 0.9946], ["C", "4e", 0.3714, 0.5399, 0.4209], ["C", "4e", 0.3872, 0.594, 0.2876], ["C", "4e", 0.4364, 0.5378, 0.573], ["H", "4e", 0.1208, 0.21, 0.5196], ["H", "4e", 0.1753, 0.6278, 0.4913], ["H", "4e", 0.1766, 0.5774, 0.001], ["H", "4e", 0.1848, 0.2043, 0.905], ["H", "4e", 0.3907, 0.0798, 0.1987], ["H", "4e", 0.3945, 0.5639, 0.6221], ["N", "4e", 0.2224, 0.5821, 0.342], ["Cl", "4e", 0.0102, 0.7202, 0.7698], ["Cl", "4e", 0.4869, 0.0212, 0.6442]]}}, "values": {"formation_energy_eV_per_atom": 0.017, "energy_above_hull_meV_per_atom": 324, "cohesive_energy_eV_per_atom": 5.17, "band_gap_eV": 2.14, "gap_is_direct": false, "least_direct_gap_eV": 2.35, "density_g_per_cm3": 1.57, "volume_Å3_per_atom": 11.72, "magnetic_order": "none", "covalent_groups_of_non_metals_per_formula_unit": {"C20H12Cl4N2": 1}, "dimensions_of_bonding": 0, "is_polar": false, "nearest_neighbours_Å": {"C–H": 1.08, "C–N": 1.28, "C–C": 1.38, "C–Cl": 1.73}, "neighbours": {"C1, C3, C4, C7 and C10": "1 H at 1.08 to 1.09 Å and 2 C at 1.38 to 1.40 Å (C–C–C 119 to 121°)", "C2 and C6": "2 C at 1.38 to 1.41 Å (122 to 123° apart) and 1 Cl at 1.73 to 1.74 Å", "C5": "3 C (2 at 1.41 and 1 at 1.46 Å)", "C8": "1 N at 1.40 Å and 2 C at 1.40 Å", "C9": "1 H at 1.09 Å, 1 N at 1.28 Å and 1 C at 1.46 Å (N–C–C 123°)", "H1, H2, H3, H4, H5 and H6": "1 C at 1.08 to 1.09 Å", "N": "2 C at 1.28 and 1.40 Å (119° apart)", "Cl1 and Cl2": "1 C at 1.73 to 1.74 Å"}, "lowest_mixture_of_other_formulas": [{"formula": "C", "share_of_atoms": 0.513}, {"formula": "NH4(HCl)3Cl", "space_group": "R3c", "share_of_atoms": 0.21, "formation_energy_eV_per_atom": -0.674, "structure_is_by_analogy": true}, {"formula": "NH4Cl", "space_group": "P-43m", "share_of_atoms": 0.21, "formation_energy_eV_per_atom": -0.706, "structure_is_from": "the Materials Project"}, {"formula": "CH4", "space_group": "I-43m", "share_of_atoms": 0.066, "formation_energy_eV_per_atom": -0.258, "structure_is_from": "the Materials Project"}], "energy_above_that_mixture_meV_per_atom": 324}, "measured": ["Measured at 298 K: a = 4.187 Å, b = 14.709 Å, c = 16.103 Å and β = 102.98° (Xu and Bao, Acta Crystallographica E, 2006; COD 2211241). The relaxed volume is 7.8% smaller. In the measured cell, the relaxed fractional coordinates put every atom but H within 0.26 Å of its measured place, and every H within 0.65 Å. A measured place of H is often rough, above all where it was found with X-rays, which hardly see H and put it too near the atom that it is bonded to."], "notes_on_the_results": {"notes": ["DFT reaches this structure both by itself and after a learned potential has taken the relaxation's first steps. No distortion of lower symmetry was looked for, except any that an order of spins or orbitals brings, so the crystal may be unstable against one.", "Its volume ends 8% smaller and its cell's a ends 9% shorter than in the measured structure from which it began. The calculation leaves out thermal and zero-point expansion.", "The strongest bonds, judged by their lengths, form separate C₂₀H₁₂N₂Cl₄ groups, and the shortest contact between those is H–H at 2.31 Å. Between atoms other than H it is C–N at 3.23 Å.", "No moments survive from a start with parallel spins.", "The band gap is indirect, from the zone-boundary point k = (0, 0.5, 0.5) to the zone-boundary point k = (0.5, 0, 0). The least direct gap lies at the zone-boundary point k = (0, 0.5, 0.5). Here k is in the reciprocal axes of the conventional cell."]}, "run_times": {"relaxation_and_ground_state": ["The learned potential PET-MAD, first guess at the structure, which DFT may not use (76 atoms): 51 s on 4 vCPUs (AMD EPYC).", "r²SCAN+rVV10 single point, 2 runs (76 atoms, 10 k-points, spin-polarised): 9 to 11 s each on 16 vCPUs (AMD EPYC).", "r²SCAN+rVV10 relaxation, 5 runs (76 atoms): from 13 s (12 k-points, 2 steps) to 50 s (10 k-points, 19 steps) on 16 vCPUs (AMD EPYC), summing to 1.9 min.", "r²SCAN+rVV10 single point with band energies, 2 runs (76 atoms, 12 k-points): 9 s (bands at 10 k-points) and 15 s (bands at 28 k-points) on 16 vCPUs (AMD EPYC).", "Together these used 46 vCPU-minutes."]}}